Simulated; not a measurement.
{"material": "amorphous Ge₂₄Ga₁₂Se₆₄", "family": "selector and phase-change alloys", "design": {"base": "Se", "second": "Ge", "second_percent": 24, "third": "Ga", "third_percent": 12, "fourth": null, "fourth_percent": 0}, "nominal_atomic_percent": {"Ga": 12.0, "Ge": 24.0, "Se": 64.0}, "method": "One cell of this glass, which learned potentials quenched from the melt and DFT then relaxed. One cell's values scatter about the glass's. The melts were cooled under a load, which was chosen to bring six trial glasses near their measured densities. So fast a quench leaves more disorder than a real glass has, and the composition may really crystallise or unmix. VASP then calculated the cells in r²SCAN+rVV10 at one k-point, without spin. A cell counts as relaxed if no force is over 0.15 eV/Å. A learned potential proposes how the ions follow a strain or a field, and directions in which it slides are pinned. That can leave one cell's modulus a fifth too high. The moduli are Voigt's averages, an upper bound. Neighbours are counted within 0.4 Å of the sum of their covalent radii but not across four-membered rings, and their means are over the atoms. The mean bond length averages each kind of bond's median. The formation energy is from the elements' crystals and molecules, whose runs had their own cutoff and k-meshes, with no correction. The electrons' responses are plain r²SCAN's. The spectrum is of independent electrons on a finer mesh, with the empty bands raised by HSE06's shift. Tauc's line is fitted where α is 100,000 to 400,000 per cm. The index is at 1550 nm, from that spectrum alone. The index leaves out the defects' absorption, below the Tauc gap or under 0.25 eV in r²SCAN. A nearly gapless cell's index can be a fifth from the others'.", "check_against_measurements": {"summary": "Against measurements on chalcogenide films and glasses, this method's mean error, and its root-mean-square error in a change, were: density 3% low and 4% (32 cases, and 1 with no value); Young's modulus 14% low and 20% (32 cases); index 7% high and 11% (18 cases); dielectric constant κ 4% high and 24% (8 cases, and 2 with no value); Tauc gap 22% low and 29% (27 cases). Over amorphous materials of all sorts, they were 1% high and 2% for 50 bond lengths, and 1% high and 13% for 53 coordination numbers. Between like materials the Tauc gap did no better than predicting no change. There were too few cases to judge dielectric constant κ. No formation energy or thermal conductivity was compared.", "properties": {"density": {"bar": "met", "least_change_taken_as_resolved": "10%"}, "Young's modulus": {"bar": "missed, with an error in a change of 20%, against a bar of 13% and 44% for predicting no change", "least_change_taken_as_resolved": "22%"}, "refractive index": {"bar": "missed, with an error in a change of 11%, against a bar of 3.5% and 22% for predicting no change", "least_change_taken_as_resolved": "13%"}, "mean bond length": {"bar": "missed, with an error in a change of 2.7% among films, against a bar of 2% and 22% for predicting no change", "least_change_taken_as_resolved": "4%"}, "mean coordination number": {"bar": "missed, with an error in a change of 13% (15% among films), against a bar of 10% and 69% for predicting no change", "least_change_taken_as_resolved": "17%"}}, "failed": {"Tauc gap, between like materials": "an error in a change of 29%, against a bar of 9% and 24% for predicting no change"}}, "atoms_in_the_cell": {"Ga": 12, "Ge": 24, "Se": 64}, "density_g_per_cm3": 4.512, "youngs_modulus_gpa": 22.076, "mean_coordination": 2.84, "mean_bond_length_angstrom": 2.399, "formation_energy_ev_per_atom": -0.311, "bulk_modulus_gpa": 17.676, "shear_modulus_gpa": 8.544, "failures": [], "structure_from_the_learned_potential": {"cubic_cell_side_angstrom": 14.024, "positions_angstrom": {"Ga": [[8.101, 0.099, 6.663], [9.635, 10.676, 1.807], [7.665, 2.069, 3.747], [11.594, 13.333, 6.437], [2.34, 10.854, 9.399], [9.013, 6.699, 1.609], [5.415, 1.341, 11.311], [0.367, 8.276, 3.798], [5.564, 13.901, 3.808], [10.884, 13.787, 12.393], [10.577, 2.756, 6.836], [0.381, 10.493, 6.222]], "Ge": [[8.829, 11.422, 9.626], [10.661, 0.42, 9.358], [4.043, 12.218, 12.123], [2.575, 8.886, 12.4], [7.791, 7.462, 6.94], [12.137, 2.543, 0.028], [8.996, 9.334, 13.107], [8.439, 7.65, 10.528], [2.331, 5.363, 8.673], [13.031, 11.478, 3.48], [5.111, 4.46, 12.015], [5.469, 12.361, 8.862], [3.018, 2.891, 7.215], [3.47, 1.988, 13.94], [2.222, 6.611, 1.477], [6.943, 9.16, 3.421], [10.884, 6.421, 8.449], [13.994, 4.127, 2.858], [13.79, 6.958, 11.115], [2.328, 1.67, 4.457], [8.713, 4.907, 4.546], [13.052, 12.824, 0.622], [7.568, 3.124, 0.223], [2.517, 5.982, 5.09]], "Se": [[3.727, 6.969, 3.313], [8.256, 11.368, 14.017], [11.108, 12.206, 8.593], [7.218, 7.883, 12.53], [12.859, 7.623, 9.022], [7.167, 2.951, 11.616], [9.738, 13.482, 5.05], [12.308, 1.027, 10.904], [2.797, 0.634, 6.566], [3.471, 0.647, 2.744], [4.454, 4.184, 8.563], [6.818, 7.624, 1.663], [9.224, 5.029, 13.97], [3.591, 3.783, 4.987], [2.582, 7.205, 7.154], [2.177, 12.772, 10.869], [0.281, 7.902, 1.476], [0.143, 5.884, 4.7], [6.726, 8.096, 8.968], [5.105, 11.781, 4.714], [11.777, 4.78, 7.061], [3.391, 8.83, 10.225], [0.91, 3.692, 7.782], [3.543, 7.022, 13.601], [12.314, 3.758, 11.972], [10.215, 1.175, 0.199], [12.535, 5.99, 12.848], [13.742, 12.773, 5.34], [11.261, 12.634, 2.326], [5.939, 11.309, 10.924], [0.123, 10.605, 8.522], [2.052, 9.633, 4.799], [12.413, 9.467, 4.65], [10.553, 8.606, 0.776], [12.409, 1.31, 7.416], [10.009, 8.286, 7.172], [13.989, 0.989, 0.318], [1.731, 5.607, 10.929], [0.214, 9.055, 12.189], [8.907, 13.6, 10.995], [1.82, 4.238, 1.424], [3.822, 11.318, 7.589], [5.225, 10.616, 2.681], [5.193, 13.986, 13.305], [9.917, 2.805, 4.489], [10.234, 9.207, 11.074], [7.334, 0.277, 2.261], [0.664, 11.546, 1.805], [7.829, 5.09, 6.748], [8.902, 1.804, 8.311], [6.953, 4.263, 3.118], [5.074, 3.909, 0.452], [12.155, 11.799, 12.775], [3.484, 10.625, 13.775], [8.861, 10.36, 4.002], [6.116, 8.374, 5.535], [10.022, 6.664, 3.798], [7.409, 11.977, 7.482], [3.366, 2.639, 11.493], [9.499, 5.575, 10.155], [0.025, 2.136, 4.165], [5.335, 0.67, 9.026], [11.891, 4.237, 1.759], [6.316, 1.4, 5.675]]}}, "structure_relaxed_by_dft": {"cubic_cell_side_angstrom": 14.11, "positions_angstrom": {"Ga": [[8.17, 0.08, 6.689], [9.669, 10.736, 1.857], [7.756, 2.035, 3.782], [11.711, 13.508, 6.522], [2.365, 10.896, 9.43], [9.07, 6.738, 1.649], [5.491, 1.361, 11.36], [0.366, 8.318, 3.815], [5.635, 13.966, 3.854], [10.944, 13.906, 12.491], [10.74, 2.713, 6.93], [0.4, 10.571, 6.246]], "Ge": [[8.927, 11.344, 9.595], [10.426, 0.309, 9.585], [4.075, 12.278, 12.158], [2.561, 8.946, 12.481], [7.836, 7.521, 6.988], [12.202, 2.576, 0.043], [9.042, 9.399, 13.222], [8.512, 7.688, 10.633], [2.332, 5.411, 8.709], [13.088, 11.547, 3.501], [5.173, 4.52, 12.026], [5.528, 12.411, 8.911], [3.058, 2.917, 7.259], [3.489, 2.003, 13.954], [2.262, 6.671, 1.476], [6.989, 9.238, 3.507], [10.918, 6.471, 8.537], [0.013, 4.17, 2.828], [13.864, 7.009, 11.188], [2.42, 1.757, 4.419], [8.802, 4.908, 4.558], [13.079, 12.904, 0.634], [7.644, 3.152, 0.24], [2.494, 6.02, 5.109]], "Se": [[3.726, 7.042, 3.35], [8.28, 11.418, 0.039], [11.176, 12.334, 8.678], [7.261, 7.95, 12.613], [12.874, 7.709, 9.128], [7.24, 2.977, 11.674], [9.85, 13.568, 5.121], [12.207, 1.091, 10.856], [2.853, 0.675, 6.533], [3.69, 0.895, 2.711], [4.47, 4.228, 8.634], [6.861, 7.635, 1.797], [9.242, 5.106, 14.051], [3.658, 3.863, 5.05], [2.561, 7.25, 7.179], [2.214, 12.836, 10.887], [0.291, 7.926, 1.491], [0.117, 5.887, 4.694], [6.789, 8.08, 9.061], [4.883, 11.876, 4.652], [11.828, 4.816, 7.18], [3.4, 8.873, 10.31], [0.937, 3.719, 7.786], [3.544, 7.06, 13.648], [12.316, 3.805, 12.075], [10.256, 1.218, 0.199], [12.66, 6.026, 12.959], [13.825, 12.831, 5.365], [11.316, 12.717, 2.35], [5.954, 11.322, 10.977], [0.143, 10.69, 8.545], [2.057, 9.659, 4.822], [12.492, 9.518, 4.655], [10.6, 8.681, 0.814], [12.643, 1.38, 7.352], [10.047, 8.36, 7.266], [14.021, 0.986, 0.317], [1.655, 5.595, 10.959], [0.197, 9.114, 12.259], [8.874, 13.493, 11.178], [1.894, 4.285, 1.44], [3.884, 11.348, 7.638], [5.27, 10.665, 2.682], [5.222, 14.053, 13.341], [9.995, 2.799, 4.583], [10.302, 9.263, 11.192], [7.467, 0.172, 2.356], [0.621, 11.617, 1.805], [7.842, 5.153, 6.732], [8.958, 1.791, 8.354], [7.053, 4.232, 3.109], [5.094, 3.918, 0.38], [12.207, 11.897, 12.846], [3.465, 10.715, 13.832], [8.909, 10.456, 4.062], [6.17, 8.576, 5.658], [10.142, 6.652, 3.811], [7.457, 12.042, 7.496], [3.439, 2.68, 11.515], [9.562, 5.601, 10.261], [0.112, 2.17, 4.106], [5.389, 0.637, 9.086], [11.982, 4.253, 1.791], [6.382, 1.388, 5.713]]}}, "run_times": ["melt and quench on a learned NEP in LAMMPS, and an anneal on PET-MAD-S 1.6, 6 runs (100 atoms): 1,267 to 1,441 s each on 4 vCPUs (AMD EPYC).", "r²SCAN+rVV10 relaxation in VASP, 6 runs (100 atoms): 276 to 943 s each on 16 vCPUs (AMD EPYC, Intel Xeon).", "r²SCAN response to a field in VASP, 4 runs (100 atoms): 1,833 to 2,542 s each on 16 vCPUs (AMD EPYC, Intel Xeon).", "r²SCAN+rVV10 force constants in VASP, 4 runs (100 atoms): 445 to 657 s each on 16 vCPUs (AMD EPYC, Intel Xeon).", "r²SCAN+rVV10 elastic constants in VASP, 6 runs (100 atoms): 796 to 1,487 s each on 16 vCPUs (AMD EPYC).", "HSE06 levels in VASP, 4 runs (100 atoms): 163 to 478 s each on 16 vCPUs (AMD EPYC, Intel Xeon).", "r²SCAN optical spectrum in VASP, 4 runs (100 atoms): 472 to 898 s each on 16 vCPUs (AMD EPYC)."]}